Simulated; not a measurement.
{"formula": "SrCo2Si2", "space_group": "I4/mmm", "property": "relaxed structure and formation energy", "method": {"name": "r²SCAN", "program": "dft", "known_error": "On alloys and other crystals with few anions or none in our tests, it missed measured formation enthalpies by 0.05 eV per atom and volumes by 1.5% on average."}, "notes": ["A learned potential took the relaxation's first steps, and DFT finished it. No distortion of lower symmetry was looked for, except any that an order of spins or orbitals brings, so the crystal may be unstable against one.", "The hull is built from a list of measured and predicted phases of these elements, in the same method. Most of those were relaxed by a learned potential and then loosely by DFT, which in a few left the potential's cell as it was.", "In our tests the cohesive energies of 22 transition metals missed by 0.4 eV per atom on average, and a compound carries its elements' errors in proportion.", "The states at the Fermi level are averaged over about 0.1 eV.", "Our list of phases has no other structure of this formula, so none was compared.", "r²SCAN puts the magnetic metals Cr, Fe and Co too low in energy beside many of their compounds, so one that has been made can seem unstable, most of all where that element is among its competing phases. In our tests, the formation energies of CoSb, Co₂P, Zr₂Co, HfCo₂, FeGe, FeSi and Cr₃Si lay about 0.1 to 0.2 eV per atom above measured ones, but those of Pt's alloys with Cr or Fe (CrPt₃, FePt, FePt₃ and Fe₃Pt) lay about as far below."], "values": {"formation_energy_eV_per_atom": -0.455, "energy_above_hull_meV_per_atom": 0, "cohesive_energy_eV_per_atom": 4.57, "band_gap_eV": 0.0, "states_at_fermi_level_per_eV_per_atom": 0.32, "unenhanced_sommerfeld_coefficient_mJ_per_K2_per_mol_of_atoms": 0.74, "density_g_per_cm3": 5.26, "volume_Å3_per_atom": 16.53, "magnetic_order": "none", "dimensions_of_bonding": 3, "is_polar": false, "nearest_neighbours_Å": {"Co–Si": 2.24, "Sr–Si": 3.2}, "neighbours": {"Sr": "8 Si at 3.20 Å and 8 Co at 3.34 Å [2 more Si at 3.81 Å]", "Co": "4 Si at 2.24 Å, 4 Co at 2.76 Å and 4 Sr at 3.34 Å", "Si": "4 Co at 2.24 Å and 4 Sr at 3.20 Å [1 more Sr at 3.81 Å]"}, "shortest_distances_of_other_pairs_Å": {"Si–Si": 3.22, "Sr–Sr": 3.91}, "lowest_mixture_of_other_formulas": [{"formula": "SrCoSi", "space_group": "P4/nmm", "share_of_atoms": 0.6, "formation_energy_eV_per_atom": -0.423, "structure_is_by_analogy": true}, {"formula": "CoSi", "space_group": "P2_13", "share_of_atoms": 0.4, "formation_energy_eV_per_atom": -0.479, "structure_is_from": "the Materials Project"}], "energy_above_that_mixture_meV_per_atom": -10}, "structure": {"cell": {"a": 3.905, "c": 10.836}, "sites": [["Sr", "2a", 0, 0, 0], ["Co", "4d", 0, 0.5, 0.25], ["Si", "4e", 0, 0, 0.3516]], "relaxed_in": "r²SCAN", "before_relaxation": {"source": "a calculated one from the Materials Project", "space_group": "I4/mmm", "cell": {"a": 3.906, "c": 10.869}, "sites": [["Sr", "2a", 0, 0, 0], ["Co", "4d", 0, 0.5, 0.25], ["Si", "4e", 0, 0, 0.3511]]}}, "notes_on_the_results": {"notes": ["The formation energy is relative to fcc Sr (ferromagnetic in r²SCAN, unlike the real metal; the moments lower it by about 8 meV per atom), ferromagnetic fcc Co (lower in r²SCAN than its usual form) and diamond Si.", "The relaxed crystal is itself among the listed phases, one from the Materials Project, and the Materials Project or the COD lists a sample in its space group.", "No lower state came from starting with parallel or opposed spins."]}, "run_times": {"relaxation_and_ground_state": ["r²SCAN single point, 11 runs: from 2 s (5 atoms, 400 k-points, light settings) to 25 s (10 atoms, 196 k-points, spin-polarised, light settings) on 4 vCPUs (AMD EPYC), summing to 2.4 min.", "r²SCAN relaxation (5 atoms, 512 k-points, 6 steps): 20 s on 4 vCPUs (AMD EPYC).", "r²SCAN single point with band energies (5 atoms, 512 k-points, bands at 256 k-points): 9 s on 4 vCPUs (AMD EPYC).", "Together these used 12 vCPU-minutes."]}}